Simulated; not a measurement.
{"material": "amorphous Si₃₈Ca₃₅B₂₇ oxynitride with 19% N", "nominal_atomic_percent": {"B": 11.33, "Ca": 14.68, "N": 11.03, "O": 47.02, "Si": 15.94}, "how_its_cells_were_made": "The learned potential PET-MAD-S 1.6 cooled 6 melts of about 100 atoms (starting temperature 3800 to 4300 K) at 100 to 120 K/ps, with its pressure corrected to DFT's, to 45% of their starting temperature, and then to 300 K in a few ps. VASP, in r²SCAN+rVV10 without spin, then relaxed each glass's atoms and volume at 0 K. Springs kept the hot anions from pairing. So fast a quench leaves more disorder than a real glass has, and the composition may really crystallise or unmix.", "caution": "Some of these results are doubtful; see the notes after them.", "cell": "Number 4 of 6. One cell's values scatter about the glass's.", "atoms_in_the_cell": {"B": 11, "Ca": 15, "N": 11, "O": 47, "Si": 16}, "structure": {"method": "A learned potential's quench, last relaxed in r²SCAN+rVV10 by our DFT code.", "cubic_cell_side_angstrom": 10.879, "positions_angstrom": {"B": [[5.88, 5.03, 7.6], [5.39, 0.97, 6.23], [7.59, 3.46, 7.96], [0.39, 1.65, 0.57], [5.62, 4.69, 3.88], [9.31, 6.19, 5.85], [5.68, 10.27, 8.2], [1.32, 0.4, 9.63], [1.97, 4.31, 7.36], [7.3, 3.09, 2.76], [5.01, 3.88, 10.24]], "Ca": [[10.23, 2.82, 8.51], [3.97, 10.29, 4.66], [10.21, 3.98, 4.18], [10.41, 6.17, 8.29], [9.31, 10.33, 10.37], [0.92, 6.62, 3.89], [4.21, 2.43, 7.97], [5.09, 7.29, 9.73], [7.72, 3.95, 10.85], [10.76, 9.52, 2.37], [6.31, 10.0, 1.71], [1.82, 1.73, 2.98], [1.88, 4.41, 10.72], [6.46, 7.91, 6.33], [9.71, 9.01, 6.69]], "N": [[6.25, 3.76, 7.54], [4.52, 3.82, 4.08], [5.78, 6.06, 4.4], [6.85, 4.42, 3.15], [8.61, 2.83, 2.37], [10.42, 0.81, 1.34], [6.26, 0.23, 7.11], [2.91, 4.08, 6.48], [4.95, 0.14, 9.23], [1.59, 7.94, 1.95], [8.45, 0.74, 5.59]], "O": [[8.09, 9.02, 5.14], [1.18, 10.7, 8.41], [6.27, 2.16, 2.72], [2.22, 9.47, 6.38], [5.89, 8.95, 8.25], [6.23, 10.36, 3.94], [4.24, 7.4, 2.57], [8.77, 6.92, 6.85], [1.15, 4.42, 8.35], [3.88, 1.27, 3.44], [5.66, 5.01, 10.54], [10.55, 5.45, 2.31], [2.76, 6.93, 0.05], [4.49, 8.23, 5.14], [5.87, 1.81, 5.25], [3.13, 9.12, 9.05], [0.33, 1.3, 10.0], [8.48, 4.32, 8.53], [1.29, 2.56, 0.96], [7.65, 7.16, 2.68], [5.49, 6.23, 7.67], [3.98, 9.06, 0.6], [4.05, 0.86, 6.41], [10.38, 2.62, 6.27], [0.73, 8.08, 7.98], [10.42, 1.63, 3.89], [8.57, 5.77, 4.73], [5.83, 2.65, 10.29], [0.21, 8.58, 4.74], [0.27, 6.36, 10.74], [1.71, 3.87, 4.01], [8.06, 2.13, 7.97], [1.8, 10.44, 3.87], [10.6, 5.73, 5.84], [8.79, 10.53, 8.12], [8.6, 6.08, 0.52], [8.62, 10.83, 3.07], [0.13, 0.02, 5.89], [3.09, 6.02, 4.52], [4.67, 0.47, 0.67], [0.49, 9.02, 10.63], [2.38, 0.29, 10.46], [9.01, 8.7, 1.11], [10.12, 4.1, 10.75], [6.61, 7.96, 0.38], [3.74, 3.72, 9.8], [7.25, 0.49, 0.01]], "Si": [[10.06, 1.28, 5.47], [10.1, 5.41, 0.78], [3.19, 7.86, 1.42], [5.79, 1.01, 10.5], [7.35, 5.97, 3.68], [3.02, 4.36, 4.79], [4.39, 7.0, 4.18], [1.14, 9.81, 5.18], [5.09, 2.19, 3.85], [7.95, 7.51, 1.1], [7.75, 10.43, 4.47], [1.86, 9.23, 8.01], [3.77, 10.29, 10.32], [1.14, 7.7, 0.3], [9.38, 1.35, 2.54], [7.9, 0.65, 7.23]]}}, "density": {"method": "The volume that VASP's r²SCAN+rVV10 gave after the learned potential's quench.", "known_error": "It was 4% from the measured density (root mean square) in 45 oxide glasses and dense films.", "g_per_cm3": 2.68}, "thermal_conductivity": {"method": "Calculated by the harmonic theory of Allen and Feldman, in r²SCAN+rVV10 without spin, by our plane-wave PAW DFT code. That relaxed the cell's atoms again at its volume, to 0.003 eV/Å, and found its force constants by perturbation theory, at 500 eV and Γ. They were interpolated to 4×4×4 wavevectors, with the long-ranged forces of the Born charges. A mode's diffusivity sums its couplings to the others by the heat flux, and we gave that sum's delta function a Gaussian's standard deviation of 1.4 meV, which is four spacings of the lower half of the modes. The modes have Bose–Einstein statistics, and the structure is frozen at every temperature. Anharmonicity, the long free paths of sound waves, any electrons' heat and a film's interfaces are left out.", "known_error": "It usually reads low, and it failed its check on films. For about 55 bulk oxide glasses at room temperature, it gave a median 0.8 of the measured value, and 0.65 to 1.1 for eight in ten. About a quarter of those were measured as diffusivities, which we multiplied by our own heat capacities. For 19 oxide and nitride films the median was 0.8 too, but that range was 0.5 to 1.6, and it predicted the changes between one laboratory's films no better than assuming none. In–Zn and In–Ga–Zn oxides read 0.45 to 0.75, and no oxide of Hf or Zr could be checked. Other temperatures are nearly unchecked, and the cold values can be much lower still, as Si₃N₄'s was at 100 K.", "at_300_k_w_per_m_k": 0.796, "along_x_y_and_z_at_300_k_w_per_m_k": [0.835, 0.828, 0.724], "by_temperature_w_per_m_k": {"100 K": 0.439, "150 K": 0.59, "200 K": 0.686, "250 K": 0.75, "300 K": 0.796, "400 K": 0.856, "500 K": 0.893, "600 K": 0.916}}, "dielectric_response": {"method": "Perturbation theory in r²SCAN+rVV10 by our DFT code, on a shifted 2×2×2 mesh, with the ions' part from the harmonic modes at Γ. One soft mode can dominate that part in a cell.", "known_error": "These weren't themselves checked against measurements. In 356 oxide cells both constants were a median 2% above those of a method in VASP, whose static constant erred by about 25% against measured oxides. That one was 1.6 to 1.8 times too high for five of nine films with much La or Zr, and only 0.4 to 0.6 of the four highest measured constants, those of Nb₂O₅, SrTa₂O₆, LaLuO₃ and a bismuth borate.", "electronic_dielectric_constant": 2.82, "static_dielectric_constant": 8.38, "mean_born_charges_e": {"B": 1.91, "Ca": 2.4, "N": -2.02, "O": -1.79, "Si": 3.09}}, "notes_on_the_results": {"caution": ["In this cell, as last relaxed in r²SCAN+rVV10 by our DFT code, boron has only two neighbours within 2 Å at 2 of 11 sites. The learned potential's fast quench often leaves such atoms, which a real glass needn't have. In r²SCAN+rVV10, cells with them typically have a harmonic mode at 1,800 to 2,100 cm⁻¹, which cells without them lack."]}, "run_times": ["r²SCAN+rVV10 relaxation, perturbation theory with a field and Allen–Feldman sums in our DFT code (100 atoms): 417 s on 16 vCPUs (AMD EPYC)."]}